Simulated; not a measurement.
{"formula": "Sc3Ir2Au", "space_group": "P4/mmm", "property": "Bader charges", "method": {"name": "r²SCAN, with Bader's analysis of the density", "program": "our DFT code", "known_error": "In our tests on over 100 crystals, our DFT code's and VASP's mean charges of an element differed by 0.01 e in the median, and by about 0.3 e at most, in perchlorates, where our DFT code's match a calculation with all the electrons."}, "notes": ["A Bader charge is not an oxidation state: in a salt it's usually smaller, and in an alloy it also counts how the atoms share the space.", "Our own script averages the atoms' charges, and gives any maximum of the density on a bond between two like atoms of a non-metal or metalloid to those atoms.", "Electrons between the atoms, as in an electride, count as an atom's unless the density has a maximum there.", "The values leave out spin–orbit coupling."], "structure": {"cell": {"a": 3.176, "c": 10.417}, "sites": [["Sc", "1a", 0, 0, 0], ["Sc", "2g", 0, 0, 0.3175], ["Ir", "2h", 0.5, 0.5, 0.1612], ["Au", "1d", 0.5, 0.5, 0.5]], "relaxed_in": "r²SCAN", "starting_structure": "a calculated one from the Alexandria database"}, "values": {"mean_charges_e": {"Sc": 1.64, "Ir": -1.77, "Au": -1.36}, "mean_basin_volumes_Å3": {"Sc": 10.0, "Ir": 24.7, "Au": 25.7}}, "ground_state": {"method": "r²SCAN", "program": "our DFT code", "energy_above_hull_meV_per_atom": 4, "magnetic_order": "none"}, "run_times": {"this_property": ["Our DFT code, r²SCAN single point with Bader charges (6 atoms, 864 k-points): 16 s on 4 vCPUs (AMD EPYC)."]}}